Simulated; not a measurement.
{"material": "GaAs₀.₁₂₅Sb₀.₈₇₅/ZnTe on GaSb(110)", "family": "junctions between semiconductors of different families", "design": {"substrate": "GaSb", "face": "110", "first": "GaAs0.125Sb0.875", "second": "ZnTe"}, "junction": "GaAs₀.₁₂₅Sb₀.₈₇₅/ZnTe on GaSb(110)", "substrate": "GaSb", "face": "110", "method": "VASP. Each layer is strained to the substrate's lattice and relaxed in r²SCAN+rVV10. Its band edges are HSE06's, plus the shift that spin–orbit coupling gives the valence edge in r²SCAN. A superlattice of the two, relaxed in r²SCAN, lines them up. An alloy's conduction edge is the centre of its lowest unfolded valley. Its valence edge comes from the centre of its cell's three top levels, split again by the standard three-band formula, with its parents' calculated splitting under this strain and the cell's own strength of spin–orbit coupling.", "check_against_measurements": {"summary": "Against 14 measured junctions between families, the barrier for holes missed by 0.38 eV on average and by up to 0.75. Ten have germanium or its tin alloy as one side, six of them from one laboratory, and all ten steps came out too large in size. Only two join a III–V to a II–VI, and both came out about 0.2 eV too small. The other two, with silicon and copper chloride, came out 0.6 eV too small, and silicon-rich layers were left out of these rules after that was seen. Ten were measured on (001), where the offset depends on the interface's make-up, and all were calculated on (110). Barriers for electrons missed by 0.34 on average, their changes were no better than predicting none, and the gaps weren't scored.", "properties": {"barrier for holes": {"bar": "missed, with values 0.38 eV off on average against a bar of 0.34, though its error in a change is 0.17 where predicting no change has 0.49", "least_change_taken_as_resolved": "0.65 eV"}}, "failed": {"barrier for electrons": "an error in a change of 0.34 eV, against a bar of 0.17 and 0.33 for predicting no change"}}, "limits": "The atoms are at rest and the interfaces abrupt. Each layer is taken as coherent and uniform, whether or not it could be grown so. This method's gaps are mostly too small, by up to about 0.3 eV in cubic III–V compounds, 0.5 in cubic II–VI ones and 0.9 in ZnO, so it can close a narrow gap that is really open. Real interfaces between families mix and dope each other, which is left out. Against the centre of the top levels in cells of 256 atoms, in r²SCAN without spin–orbit coupling, an alloy's valence edge was mostly within 0.04 eV, but up to 0.12 too low in alloys of very unlike anions, whose highest, partly localised level lay up to 0.18 above it. The small cell also mixes the valleys, so the conduction edge can lie 0.3 eV above the cell's lowest level, and is then uncertain by about 0.1.", "definition": "A barrier is the step in energy that a carrier meets in passing from the first layer into the second, as the mean of the superlattice's two interfaces. For electrons it is the second layer's conduction edge less the first's, and for holes the first layer's valence edge less the second's.", "barriers_eV": {"HSE06": {"electrons": 0.805, "holes": 0.843}, "HSE06 with spin–orbit coupling": {"electrons": 0.805, "holes": 0.758}}, "alignment_as_calculated": "of type I, with both carriers in the first layer", "first_layer": {"material": "GaAs0.125Sb0.875", "cell": "one special quasirandom structure of 32 atoms", "unstrained_a_by_Vegards_law_A": 6.052, "mean_strain_in_plane_percent": 0.94, "strain_along_growth_axis_percent": -0.43, "mean_tensile_stress_in_plane_GPa": 1.1, "mean_bond_lengths_A": {"Ga–As": 2.517, "Ga–Sb": 2.651}, "band_gap_eV": {"HSE06": 0.572, "HSE06 with spin–orbit coupling": 0.39}, "HSE06_valleys_above_conduction_edge_eV": {"Γ": [0.0], "L": [0.28, 0.31, 0.43, 0.41], "Δ": [0.77, 0.76, 0.8], "X": [0.82, 0.83, 0.83]}, "splitting_of_top_two_valence_bands_from_its_parents_under_this_strain_eV": 0.072, "small_cells_own_highest_level_above_the_valence_edge_eV": 0.005, "structure_before_relaxing": {"cell_A": [[8.639, 0.0, 0.0], [0.0, 12.218, 0.0], [0.0, 0.0, 8.511]], "symbols": ["Ga", "As", "Ga", "Sb", "Ga", "Sb", "Ga", "As", "Ga", "Sb", "Ga", "Sb", "Ga", "Sb", "Ga", "Sb", "Ga", "Sb", "Ga", "Sb", "Ga", "Sb", "Ga", "Sb", "Ga", "Sb", "Ga", "Sb", "Ga", "Sb", "Ga", "Sb"], "positions_A": [[0.0, 0.0, 1.064], [0.0, 1.527, 3.192], [2.16, 3.054, 3.192], [2.16, 4.582, 1.064], [0.0, 0.0, 5.319], [0.0, 1.527, 7.447], [2.16, 3.054, 7.447], [2.16, 4.582, 5.319], [0.0, 6.109, 1.064], [0.0, 7.636, 3.192], [2.16, 9.164, 3.192], [2.16, 10.691, 1.064], [0.0, 6.109, 5.319], [0.0, 7.636, 7.447], [2.16, 9.164, 7.447], [2.16, 10.691, 5.319], [4.32, 0.0, 1.064], [4.32, 1.527, 3.192], [6.48, 3.054, 3.192], [6.48, 4.582, 1.064], [4.32, 0.0, 5.319], [4.32, 1.527, 7.447], [6.48, 3.054, 7.447], [6.48, 4.582, 5.319], [4.32, 6.109, 1.064], [4.32, 7.636, 3.192], [6.48, 9.164, 3.192], [6.48, 10.691, 1.064], [4.32, 6.109, 5.319], [4.32, 7.636, 7.447], [6.48, 9.164, 7.447], [6.48, 10.691, 5.319]]}, "structure_after_relaxing": {"cell_A": [[8.639, 0.0, 0.0], [0.0, 12.218, 0.0], [0.0, 0.0, 8.522]], "symbols": ["Ga", "As", "Ga", "Sb", "Ga", "Sb", "Ga", "As", "Ga", "Sb", "Ga", "Sb", "Ga", "Sb", "Ga", "Sb", "Ga", "Sb", "Ga", "Sb", "Ga", "Sb", "Ga", "Sb", "Ga", "Sb", "Ga", "Sb", "Ga", "Sb", "Ga", "Sb"], "positions_A": [[0.015, 0.1, 1.164], [0.019, 1.561, 3.215], [2.073, 3.049, 3.282], [2.143, 4.564, 1.075], [0.0, 0.081, 5.232], [0.014, 1.56, 7.443], [2.152, 3.129, 7.358], [2.139, 4.555, 5.306], [0.003, 6.103, 1.066], [0.017, 7.615, 3.214], [2.159, 9.158, 3.195], [2.144, 10.726, 1.083], [0.095, 6.019, 5.326], [0.019, 7.615, 7.439], [2.143, 9.184, 7.457], [2.142, 10.724, 5.309], [4.307, 0.019, 1.072], [4.311, 1.557, 3.216], [6.579, 2.97, 3.202], [6.497, 4.561, 1.083], [4.321, -0.008, 5.325], [4.301, 1.559, 7.441], [6.48, 3.048, 7.454], [6.494, 4.562, 5.311], [4.316, 6.08, 1.079], [4.3, 7.615, 3.213], [6.479, 9.132, 3.213], [6.496, 10.72, 1.083], [4.219, 5.999, 5.31], [4.301, 7.617, 7.439], [6.497, 9.156, 7.441], [6.499, 10.721, 5.31]]}}, "second_layer": {"material": "ZnTe", "cell": "four atoms", "unstrained_a_by_Vegards_law_A": 6.087, "mean_strain_in_plane_percent": 0.36, "strain_along_growth_axis_percent": -0.27, "mean_tensile_stress_in_plane_GPa": 0.4, "mean_bond_lengths_A": {"Zn–Te": 2.64}, "band_gap_eV": {"HSE06": 2.219, "HSE06 with spin–orbit coupling": 1.953}, "HSE06_valleys_above_conduction_edge_eV": {"Γ": [0.0], "L": [0.4, 0.4, 0.45, 0.45], "Δ": [0.72, 0.72, 0.74], "X": [0.8, 0.8, 0.8]}, "r2SCAN_splitting_of_top_two_valence_bands_eV": 0.023, "structure_before_relaxing": {"cell_A": [[4.32, 0.0, 0.0], [0.0, 6.109, 0.0], [0.0, 0.0, 4.295]], "symbols": ["Zn", "Te", "Zn", "Te"], "positions_A": [[0.0, 0.0, 1.074], [0.0, 1.527, 3.221], [2.16, 3.054, 3.221], [2.16, 4.582, 1.074]]}, "structure_after_relaxing": {"cell_A": [[4.32, 0.0, 0.0], [0.0, 6.109, 0.0], [0.0, 0.0, 4.293]], "symbols": ["Zn", "Te", "Zn", "Te"], "positions_A": [[0.0, -0.002, 1.073], [-0.0, 1.529, 3.219], [2.16, 3.053, 3.219], [2.16, 4.583, 1.073]]}}, "superlattice_before_relaxing": {"cell_A": [[8.639, 0.0, 0.0], [0.0, 12.218, 0.0], [0.0, 0.0, 34.214]], "symbols": ["Ga", "As", "Ga", "Sb", "Ga", "Sb", "Ga", "As", "Ga", "Sb", "Ga", "Sb", "Ga", "Sb", "Ga", "Sb", "Ga", "Sb", "Ga", "Sb", "Ga", "Sb", "Ga", "Sb", "Ga", "Sb", "Ga", "Sb", "Ga", "Sb", "Ga", "Sb", "Ga", "As", "Ga", "Sb", "Ga", "Sb", "Ga", "As", "Ga", "Sb", "Ga", "Sb", "Ga", "Sb", "Ga", "Sb", "Ga", "Sb", "Ga", "Sb", "Ga", "Sb", "Ga", "Sb", "Ga", "Sb", "Ga", "Sb", "Ga", "Sb", "Ga", "Sb", "Zn", "Te", "Zn", "Te", "Zn", "Te", "Zn", "Te", "Zn", "Te", "Zn", "Te", "Zn", "Te", "Zn", "Te", "Zn", "Te", "Zn", "Te", "Zn", "Te", "Zn", "Te", "Zn", "Te", "Zn", "Te", "Zn", "Te", "Zn", "Te", "Zn", "Te", "Zn", "Te", "Zn", "Te", "Zn", "Te", "Zn", "Te", "Zn", "Te", "Zn", "Te", "Zn", "Te", "Zn", "Te", "Zn", "Te", "Zn", "Te", "Zn", "Te", "Zn", "Te", "Zn", "Te", "Zn", "Te", "Zn", "Te"], "positions_A": [[0.015, 0.1, 1.164], [0.019, 1.561, 3.215], [2.073, 3.049, 3.282], [2.143, 4.564, 1.075], [0.0, 0.081, 5.232], [0.014, 1.56, 7.443], [2.152, 3.129, 7.358], [2.139, 4.555, 5.306], [0.003, 6.103, 1.066], [0.017, 7.615, 3.214], [2.159, 9.158, 3.195], [2.144, 10.726, 1.083], [0.095, 6.019, 5.326], [0.019, 7.615, 7.439], [2.143, 9.184, 7.457], [2.142, 10.724, 5.309], [4.307, 0.019, 1.072], [4.311, 1.557, 3.216], [6.579, 2.97, 3.202], [6.497, 4.561, 1.083], [4.321, 12.21, 5.325], [4.301, 1.559, 7.441], [6.48, 3.048, 7.454], [6.494, 4.562, 5.311], [4.316, 6.08, 1.079], [4.3, 7.615, 3.213], [6.479, 9.132, 3.213], [6.496, 10.72, 1.083], [4.219, 5.999, 5.31], [4.301, 7.617, 7.439], [6.497, 9.156, 7.441], [6.499, 10.721, 5.31], [0.015, 0.1, 9.686], [0.019, 1.561, 11.737], [2.073, 3.049, 11.804], [2.143, 4.564, 9.598], [0.0, 0.081, 13.754], [0.014, 1.56, 15.965], [2.152, 3.129, 15.88], [2.139, 4.555, 13.828], [0.003, 6.103, 9.588], [0.017, 7.615, 11.736], [2.159, 9.158, 11.717], [2.144, 10.726, 9.605], [0.095, 6.019, 13.848], [0.019, 7.615, 15.961], [2.143, 9.184, 15.979], [2.142, 10.724, 13.831], [4.307, 0.019, 9.594], [4.311, 1.557, 11.738], [6.579, 2.97, 11.725], [6.497, 4.561, 9.606], [4.321, 12.21, 13.848], [4.301, 1.559, 15.963], [6.48, 3.048, 15.976], [6.494, 4.562, 13.833], [4.316, 6.08, 9.601], [4.3, 7.615, 11.735], [6.479, 9.132, 11.735], [6.496, 10.72, 9.605], [4.219, 5.999, 13.832], [4.301, 7.617, 15.961], [6.497, 9.156, 15.963], [6.499, 10.721, 13.832], [0.0, 12.216, 18.117], [0.0, 1.529, 20.264], [2.16, 3.053, 20.264], [2.16, 4.583, 18.117], [0.0, 12.216, 22.41], [0.0, 1.529, 24.556], [2.16, 3.053, 24.556], [2.16, 4.583, 22.41], [0.0, 12.216, 26.703], [0.0, 1.529, 28.849], [2.16, 3.053, 28.849], [2.16, 4.583, 26.703], [0.0, 12.216, 30.995], [0.0, 1.529, 33.141], [2.16, 3.053, 33.141], [2.16, 4.583, 30.995], [0.0, 6.107, 18.117], [0.0, 7.638, 20.264], [2.16, 9.162, 20.264], [2.16, 10.692, 18.117], [0.0, 6.107, 22.41], [0.0, 7.638, 24.556], [2.16, 9.162, 24.556], [2.16, 10.692, 22.41], [0.0, 6.107, 26.703], [0.0, 7.638, 28.849], [2.16, 9.162, 28.849], [2.16, 10.692, 26.703], [0.0, 6.107, 30.995], [0.0, 7.638, 33.141], [2.16, 9.162, 33.141], [2.16, 10.692, 30.995], [4.32, 12.216, 18.117], [4.32, 1.529, 20.264], [6.48, 3.053, 20.264], [6.48, 4.583, 18.117], [4.32, 12.216, 22.41], [4.32, 1.529, 24.556], [6.48, 3.053, 24.556], [6.48, 4.583, 22.41], [4.32, 12.216, 26.703], [4.32, 1.529, 28.849], [6.48, 3.053, 28.849], [6.48, 4.583, 26.703], [4.32, 12.216, 30.995], [4.32, 1.529, 33.141], [6.48, 3.053, 33.141], [6.48, 4.583, 30.995], [4.32, 6.107, 18.117], [4.32, 7.638, 20.264], [6.48, 9.162, 20.264], [6.48, 10.692, 18.117], [4.32, 6.107, 22.41], [4.32, 7.638, 24.556], [6.48, 9.162, 24.556], [6.48, 10.692, 22.41], [4.32, 6.107, 26.703], [4.32, 7.638, 28.849], [6.48, 9.162, 28.849], [6.48, 10.692, 26.703], [4.32, 6.107, 30.995], [4.32, 7.638, 33.141], [6.48, 9.162, 33.141], [6.48, 10.692, 30.995]]}, "superlattice_after_relaxing": {"cell_A": [[8.639, 0.0, 0.0], [0.0, 12.218, 0.0], [0.0, 0.0, 34.214]], "symbols": ["Ga", "As", "Ga", "Sb", "Ga", "Sb", "Ga", "As", "Ga", "Sb", "Ga", "Sb", "Ga", "Sb", "Ga", "Sb", "Ga", "Sb", "Ga", "Sb", "Ga", "Sb", "Ga", "Sb", "Ga", "Sb", "Ga", "Sb", "Ga", "Sb", "Ga", "Sb", "Ga", "As", "Ga", "Sb", "Ga", "Sb", "Ga", "As", "Ga", "Sb", "Ga", "Sb", "Ga", "Sb", "Ga", "Sb", "Ga", "Sb", "Ga", "Sb", "Ga", "Sb", "Ga", "Sb", "Ga", "Sb", "Ga", "Sb", "Ga", "Sb", "Ga", "Sb", "Zn", "Te", "Zn", "Te", "Zn", "Te", "Zn", "Te", "Zn", "Te", "Zn", "Te", "Zn", "Te", "Zn", "Te", "Zn", "Te", "Zn", "Te", "Zn", "Te", "Zn", "Te", "Zn", "Te", "Zn", "Te", "Zn", "Te", "Zn", "Te", "Zn", "Te", "Zn", "Te", "Zn", "Te", "Zn", "Te", "Zn", "Te", "Zn", "Te", "Zn", "Te", "Zn", "Te", "Zn", "Te", "Zn", "Te", "Zn", "Te", "Zn", "Te", "Zn", "Te", "Zn", "Te", "Zn", "Te", "Zn", "Te"], "positions_A": [[0.008, 0.082, 1.265], [0.017, 1.632, 3.235], [2.069, 3.122, 3.308], [2.138, 4.561, 1.076], [-0.002, 0.132, 5.239], [0.01, 1.613, 7.443], [2.148, 3.18, 7.371], [2.136, 4.612, 5.33], [-0.0, 6.091, 1.101], [0.018, 7.678, 3.197], [2.158, 9.229, 3.184], [2.136, 10.742, 1.038], [0.095, 6.076, 5.315], [0.016, 7.672, 7.432], [2.141, 9.239, 7.464], [2.142, 10.776, 5.312], [4.312, -0.002, 1.141], [4.307, 1.632, 3.208], [6.578, 3.044, 3.201], [6.499, 4.563, 1.034], [4.32, 12.266, 5.311], [4.299, 1.611, 7.434], [6.478, 3.104, 7.46], [6.491, 4.622, 5.317], [4.317, 6.05, 1.143], [4.297, 7.677, 3.206], [6.477, 9.193, 3.217], [6.501, 10.742, 1.076], [4.213, 6.054, 5.305], [4.299, 7.674, 7.433], [6.495, 9.212, 7.449], [6.496, 10.773, 5.318], [0.012, 0.153, 9.681], [0.017, 1.622, 11.716], [2.073, 3.103, 11.799], [2.142, 4.622, 9.602], [-0.0, 0.161, 13.733], [0.02, 1.575, 15.961], [2.157, 3.12, 15.808], [2.139, 4.619, 13.819], [0.001, 6.16, 9.584], [0.016, 7.672, 11.736], [2.16, 9.216, 11.733], [2.143, 10.78, 9.615], [0.1, 6.088, 13.855], [0.023, 7.618, 16.01], [2.151, 9.16, 15.914], [2.139, 10.798, 13.842], [4.308, 0.072, 9.589], [4.312, 1.611, 11.733], [6.578, 3.03, 11.738], [6.494, 4.618, 9.613], [4.322, 12.284, 13.857], [4.297, 1.576, 16.01], [6.48, 3.041, 15.934], [6.496, 4.63, 13.847], [4.315, 6.136, 9.593], [4.3, 7.669, 11.728], [6.477, 9.189, 11.747], [6.495, 10.772, 9.614], [4.217, 6.058, 13.824], [4.3, 7.624, 15.972], [6.492, 9.119, 15.879], [6.501, 10.794, 13.837], [0.008, 12.216, 18.042], [-0.001, 1.461, 20.254], [2.161, 2.982, 20.244], [2.164, 4.552, 18.101], [0.002, 12.169, 22.414], [0.002, 1.485, 24.561], [2.161, 3.007, 24.545], [2.16, 4.53, 22.388], [0.002, 12.174, 26.712], [0.002, 1.479, 28.871], [2.161, 3.005, 28.84], [2.161, 4.537, 26.694], [0.002, 12.144, 31.011], [-0.003, 1.485, 33.164], [2.158, 3.038, 33.185], [2.164, 4.525, 30.993], [0.005, 6.102, 18.106], [-0.002, 7.584, 20.29], [2.16, 9.094, 20.28], [2.163, 10.653, 18.144], [0.001, 6.054, 22.425], [0.001, 7.593, 24.563], [2.16, 9.114, 24.551], [2.16, 10.647, 22.409], [0.002, 6.058, 26.704], [0.001, 7.588, 28.846], [2.16, 9.109, 28.826], [2.161, 10.651, 26.691], [0.0, 6.039, 30.981], [-0.003, 7.612, 33.107], [2.153, 9.171, 33.176], [2.162, 10.628, 30.971], [4.313, 12.221, 18.081], [4.322, 1.465, 20.282], [6.48, 2.984, 20.275], [6.478, 4.557, 18.153], [4.32, 12.166, 22.426], [4.32, 1.487, 24.564], [6.481, 3.004, 24.552], [6.482, 4.533, 22.409], [4.321, 12.17, 26.705], [4.32, 1.482, 28.85], [6.48, 3.002, 28.831], [6.482, 4.538, 26.692], [4.32, 12.144, 30.98], [4.322, 1.486, 33.112], [6.481, 3.043, 33.158], [6.478, 4.526, 30.972], [4.317, 6.116, 18.087], [4.323, 7.584, 20.284], [6.48, 9.106, 20.265], [6.478, 10.651, 18.104], [4.321, 6.054, 22.422], [4.32, 7.593, 24.563], [6.481, 9.115, 24.549], [6.481, 10.649, 22.404], [4.321, 6.059, 26.707], [4.32, 7.59, 28.853], [6.481, 9.11, 28.83], [6.482, 10.651, 26.692], [4.322, 6.052, 30.999], [4.322, 7.607, 33.151], [6.486, 9.184, 33.193], [6.479, 10.628, 30.978]]}, "run_times": ["r²SCAN+rVV10 relaxation of a strained layer in VASP, 2 runs (4 to 32 atoms): 107 to 2,189 s each on 16 vCPUs (AMD EPYC).", "r²SCAN and HSE06 levels of a strained layer in VASP, 2 runs (4 to 32 atoms): 111 to 2,304 s each on 16 vCPUs (AMD EPYC).", "r²SCAN levels of a strained layer, without and with spin–orbit coupling, in VASP, 2 runs (4 to 32 atoms): 85 to 1,862 s each on 16 vCPUs (AMD EPYC, Intel Xeon).", "r²SCAN relaxation of the superlattice in VASP (128 atoms): 1,756 s on 60 vCPUs (Intel Xeon)."]}